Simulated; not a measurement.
{"material": "amorphous Si₀.₉Mg₀.₁O₁.₉ on monolayer WS₂", "family": "amorphous insulators on monolayer channels", "design": {"channel": "WS2", "host": "Si", "guest": "Mg", "share": 0.1, "nitrogen": 0}, "what": "one periodic stack of amorphous Si₀.₉Mg₀.₁O₁.₉ and monolayer WS₂, with two interfaces", "formula": "Mg4W12H8O88S24Si40", "method": "A stack is periodic, with one perfect trigonal prismatic sheet of 12 formula units between the two faces of a film of the insulator. The film was melted and quenched alone by the learned potential PET-MAD, with every mass set to 25 u, and four hydrogens on each face, which extra anions balance (two H₂O in an oxide). Restraints kept it within 21 Å, the anions apart, and each hydrogen on an anion near its face. That potential, with D3's dispersion, laid the sheet on the film and set the stack's height. Then r²SCAN+rVV10 relaxed its atoms for up to about eight steps at Γ, and r²SCAN at one other k-point lined up the sheet and the film's middle by the potentials at their atoms. The insulator's edges are medians over 6 cells of the glass alone, which PET-MAD quenched and r²SCAN relaxed. They are from PBE0 with 1/ε∞ of exact exchange, in one snapshot of PET-MAD's zero-point and 300 K vibrations. The sheet is cut from the 2H crystal, as r²SCAN+rVV10 relaxes that. Its edges are the free sheet's in HSE06, each moved as spin–orbit coupling moves r²SCAN's. The code is our DFT code, but for the crystal, the spin–orbit shifts and the glass's ε∞, which are VASP's.", "check_against_measurements": {"summary": "This method failed its check, against 20 barriers for holes by photoemission on MoS₂ and WS₂ of one or more layers. A change of insulator was 1.31 eV off (root mean square), where 0.5 was allowed and predicting no change gives 1.28. The values were 1.0 eV off, and the worst, one each of TiO₂ and ZnO, 2.5 eV. Three changes of channel on silica were 0.95 eV off, against 0.57. Six conduction edges by internal photoemission were from 0.4 eV too low to 1.4 eV too high. These figures are from before hydrogen was tethered to the anions in the melt. The channel's gap, which the barrier for electrons subtracts, is unchecked, as are the density, the permittivity and the bonds.", "properties": {}}, "caveats": ["The barriers rest on the dipoles of the film's faces, which the potential and the assumed amount of hydrogen set, and the standard errors leave that out. The potential feels no long-range field, and nothing keeps a film unpolarised. So a stack's barriers are for the film's middle, between faces whose own can differ by 2 eV. An insulator that is grown on a sheet may meet it quite differently, and its screening of the sheet's gap isn't included.", "A stack has a gap if r²SCAN gives it over 0.3 eV at its one k-point. The others are averaged in, and the mean is unsound if they are the majority.", "By our own rule, a cell is partly crystallised if its cations' strongest Bragg peak is over half a perfect crystal's. Glassy ones have 0.15 to 0.4 of it, and some lie between.", "The hybrid's gaps of these glasses can miss those of real films by about 2 eV either way. Silica's is 9.9 eV against a measured 8.9 (Afanas'ev and Stesmans, 2000).", "The quick quench leaves defects in some films, such as molecules of water, or silicon with under four anions."], "against_photoemission": "This very pair wasn't compared. In the check's SiO₂ on monolayer WS₂, the barrier for holes is 0.97 eV above one group's measured value. In the check's SiO₂ on multilayer WS₂, the insulator's conduction edge over the channel's valence edge is 0.59 eV above one group's measured value, and the barrier for holes is 0.85 eV above one group's measured value. This design may miss by another amount.", "this_stack": {"electron_barrier_ev": 3.0, "hole_barrier_ev": 3.78, "r2scan_gap_at_one_k_point_ev": 2.503}, "mean_of_all_stacks": {"electron_barrier_ev": 2.472, "hole_barrier_ev": 4.305, "percent_with_a_gap": 100.0}, "partly_crystallised": false, "strongest_bragg_peak_of_the_cations": 0.243, "closest_pair_across_without_hydrogen": {"atoms": "S–O", "angstrom": 3.01}, "hydrogens_on_no_anion": 0, "oxygens_with_two_or_more_hydrogens": 0, "silicons_with_under_four_anions": 0, "quench_ps": 13.8, "structure_from_learned_potential": {"lattice_angstrom": [[10.97, 0.0, 0.0], [-5.485, 9.5, 0.0], [0.0, 0.0, 28.824]], "sites_fractional": [["W", 0.152, 0.657, 0.0492], ["S", 0.8183, 0.3234, 0.9951], ["S", 0.8171, 0.3229, 0.1032], ["W", 0.317, 0.9889, 0.0484], ["S", 0.985, 0.6567, 0.9951], ["S", 0.9847, 0.6568, 0.1032], ["W", 0.1513, 0.1564, 0.0492], ["S", 0.8181, 0.8255, 0.9961], ["S", 0.8174, 0.8221, 0.1031], ["W", 0.3182, 0.49, 0.049], ["S", 0.9841, 0.156, 0.9954], ["S", 0.9852, 0.1571, 0.1037], ["W", 0.4842, 0.8232, 0.049], ["S", 0.1515, 0.4897, 0.995], ["S", 0.1519, 0.4902, 0.1033], ["W", 0.4842, 0.3225, 0.0487], ["S", 0.1501, 0.9895, 0.9945], ["S", 0.1515, 0.9899, 0.1032], ["W", 0.6509, 0.6565, 0.049], ["S", 0.3179, 0.3233, 0.9948], ["S", 0.3187, 0.3236, 0.1031], ["W", 0.8181, 0.9908, 0.0499], ["S", 0.485, 0.6566, 0.9948], ["S", 0.4847, 0.6566, 0.1032], ["W", 0.6509, 0.1561, 0.0489], ["S", 0.3178, 0.8224, 0.9944], ["S", 0.3181, 0.8241, 0.1031], ["W", 0.8185, 0.49, 0.0491], ["S", 0.485, 0.1567, 0.9943], ["S", 0.4831, 0.1552, 0.1022], ["W", 0.9852, 0.8236, 0.0493], ["S", 0.6517, 0.4901, 0.9951], ["S", 0.651, 0.4892, 0.103], ["W", 0.9849, 0.3231, 0.0493], ["S", 0.6523, 0.9901, 0.9951], ["S", 0.6506, 0.9904, 0.1035], ["O", 0.0521, 0.7438, 0.7813], ["Si", 0.7059, 0.0494, 0.7674], ["O", 0.9618, 0.8875, 0.7314], ["O", 0.1232, 0.5038, 0.5583], ["Mg", 0.4097, 0.8422, 0.3792], ["O", 0.0657, 0.241, 0.5175], ["Si", 0.9024, 0.1641, 0.649], ["Si", 0.8238, 0.1391, 0.3123], ["O", 0.0839, 0.1505, 0.2307], ["O", 0.1509, 0.5933, 0.8241], ["O", 0.5692, 0.7881, 0.4783], ["O", 0.5973, 0.2929, 0.514], ["O", 0.5199, 0.8542, 0.6504], ["O", 0.9808, 0.2702, 0.3199], ["Si", 0.0418, 0.9647, 0.3345], ["Si", 0.323, 0.9753, 0.3064], ["Mg", 0.5121, 0.639, 0.4334], ["O", 0.9296, 0.4684, 0.7701], ["Si", 0.5734, 0.7417, 0.6603], ["O", 0.7266, 0.82, 0.685], ["O", 0.1785, 0.3775, 0.3812], ["O", 0.7524, 0.2106, 0.7545], ["O", 0.3545, 0.4197, 0.5891], ["O", 0.9576, 0.8606, 0.377], ["Si", 0.777, 0.3651, 0.7477], ["Si", 0.5053, 0.1767, 0.6306], ["Si", 0.3927, 0.5593, 0.7453], ["O", 0.8707, 0.9243, 0.1994], ["O", 0.2375, 0.3443, 0.294], ["O", 0.6285, 0.3276, 0.3757], ["Si", 0.1265, 0.2802, 0.3369], ["O", 0.9542, 0.0587, 0.6688], ["Si", 0.3339, 0.9054, 0.5679], ["O", 0.2305, 0.9296, 0.5324], ["O", 0.7843, 0.3885, 0.4493], ["O", 0.4613, 0.8918, 0.5452], ["O", 0.7575, 0.5516, 0.6134], ["O", 0.25, 0.8346, 0.4072], ["O", 0.4376, 0.2745, 0.6404], ["O", 0.5642, 0.2314, 0.2007], ["Si", 0.1823, 0.7182, 0.4456], ["Si", 0.8146, 0.6588, 0.8561], ["O", 0.6684, 0.0138, 0.8215], ["O", 0.388, 0.714, 0.8731], ["O", 0.5798, 0.6688, 0.6127], ["O", 0.3523, 0.2878, 0.5038], ["Si", 0.7622, 0.3441, 0.5039], ["Si", 0.2972, 0.2773, 0.6211], ["O", 0.9666, 0.7551, 0.5574], ["Si", 0.8761, 0.9379, 0.4815], ["O", 0.8776, 0.7988, 0.8223], ["Si", 0.4602, 0.2164, 0.2429], ["O", 0.0384, 0.966, 0.4973], ["O", 0.8139, 0.2353, 0.5171], ["O", 0.3161, 0.4956, 0.4575], ["O", 0.4798, 0.4856, 0.7658], ["O", 0.4002, 0.6702, 0.7838], ["O", 0.6463, 0.3714, 0.772], ["Si", 0.4432, 0.7677, 0.5097], ["O", 0.5773, 0.5211, 0.5359], ["O", 0.4442, 0.0752, 0.3433], ["O", 0.2317, 0.3178, 0.665], ["O", 0.8481, 0.4908, 0.5325], ["O", 0.8535, 0.0115, 0.4359], ["O", 0.8294, 0.0169, 0.7525], ["O", 0.1075, 0.1272, 0.3495], ["O", 0.819, 0.7011, 0.9094], ["O", 0.6547, 0.5544, 0.8367], ["O", 0.3646, 0.0493, 0.2557], ["O", 0.5762, 0.452, 0.4487], ["Si", 0.071, 0.8389, 0.5131], ["Si", 0.5156, 0.3804, 0.5015], ["O", 0.1989, 0.5504, 0.65], ["O", 0.6896, 0.7748, 0.392], ["O", 0.5708, 0.9525, 0.7348], ["Si", 0.8225, 0.7513, 0.4066], ["O", 0.8252, 0.7762, 0.4632], ["Si", 0.3194, 0.7087, 0.8229], ["Si", 0.7868, 0.4362, 0.64], ["Si", 0.6955, 0.438, 0.4176], ["O", 0.8338, 0.0, 0.5257], ["Si", 0.8813, 0.596, 0.5741], ["O", 0.9477, 0.9339, 0.2878], ["O", 0.4672, 0.6268, 0.6967], ["Mg", 0.2211, 0.4399, 0.5179], ["O", 0.057, 0.7299, 0.4738], ["O", 0.3616, 0.2801, 0.2279], ["O", 0.7412, 0.0986, 0.6654], ["O", 0.7108, 0.1908, 0.3171], ["Si", 0.1437, 0.5898, 0.6031], ["O", 0.2261, 0.4592, 0.7333], ["Si", 0.8656, 0.9467, 0.7086], ["O", 0.1288, 0.8494, 0.8716], ["O", 0.122, 0.5573, 0.4253], ["O", 0.7902, 0.5943, 0.396], ["O", 0.8982, 0.5717, 0.8477], ["Si", 0.914, 0.7698, 0.7704], ["Si", 0.6305, 0.5087, 0.782], ["Si", 0.2021, 0.8927, 0.8243], ["O", 0.8026, 0.0184, 0.3483], ["O", 0.9099, 0.1836, 0.5942], ["Si", 0.0092, 0.5883, 0.8081], ["O", 0.2327, 0.4244, 0.2092], ["Si", 0.4887, 0.5634, 0.5711], ["O", 0.4182, 0.0558, 0.5936], ["O", 0.2953, 0.7302, 0.4852], ["Si", 0.1642, 0.4112, 0.6806], ["Si", 0.9307, 0.0215, 0.2453], ["Si", 0.2449, 0.5194, 0.412], ["O", 0.593, 0.9619, 0.4019], ["O", 0.5025, 0.0887, 0.6763], ["O", 0.7923, 0.4226, 0.6944], ["O", 0.8233, 0.0764, 0.2608], ["O", 0.5517, 0.2942, 0.289], ["O", 0.4064, 0.6299, 0.5436], ["O", 0.1671, 0.9354, 0.3199], ["O", 0.9934, 0.3135, 0.6764], ["O", 0.2362, 0.0321, 0.7951], ["Si", 0.7254, 0.9458, 0.397], ["Si", 0.909, 0.1705, 0.5379], ["Mg", 0.181, 0.1472, 0.5285], ["O", 0.1924, 0.1417, 0.594], ["O", 0.7696, 0.6309, 0.7535], ["O", 0.2275, 0.7623, 0.5981], ["Si", 0.5887, 0.2237, 0.3325], ["O", 0.9617, 0.5399, 0.6156], ["O", 0.3416, 0.8348, 0.3092], ["Si", 0.5795, 0.9972, 0.6808], ["O", 0.3264, 0.8578, 0.8108], ["O", 0.675, 0.2849, 0.6183], ["O", 0.3782, 0.649, 0.3861], ["Si", 0.2273, 0.2989, 0.2402], ["H", 0.2656, 0.7445, 0.2999], ["H", 0.1968, 0.4069, 0.178], ["H", 0.6064, 0.3178, 0.1834], ["H", 0.7728, 0.8541, 0.1989], ["H", 0.4744, 0.7116, 0.8731], ["H", 0.1894, 0.0812, 0.8057], ["H", 0.5785, 0.0016, 0.8308], ["H", 0.9163, 0.7641, 0.9182]]}, "structure_after_r2scan": {"lattice_angstrom": [[10.97, 0.0, 0.0], [-5.485, 9.5, 0.0], [0.0, 0.0, 28.824]], "sites_fractional": [["W", 0.0693, 0.6137, 0.0495], ["S", 0.7356, 0.2802, 0.995], ["S", 0.7361, 0.2803, 0.1035], ["W", 0.2353, 0.9466, 0.049], ["S", 0.9028, 0.6136, 0.9953], ["S", 0.9023, 0.6136, 0.104], ["W", 0.0682, 0.113, 0.0494], ["S", 0.7343, 0.7809, 0.9958], ["S", 0.7348, 0.7796, 0.1041], ["W", 0.2356, 0.4469, 0.0493], ["S", 0.9014, 0.1129, 0.9951], ["S", 0.9029, 0.1143, 0.1041], ["W", 0.4022, 0.7805, 0.0495], ["S", 0.0691, 0.4471, 0.9949], ["S", 0.069, 0.4468, 0.1039], ["W", 0.4023, 0.2798, 0.0493], ["S", 0.0678, 0.9462, 0.9948], ["S", 0.0693, 0.9469, 0.1037], ["W", 0.5685, 0.6133, 0.0497], ["S", 0.2354, 0.28, 0.995], ["S", 0.2353, 0.2794, 0.1036], ["W", 0.7352, 0.9474, 0.05], ["S", 0.4025, 0.6139, 0.995], ["S", 0.402, 0.6137, 0.1039], ["W", 0.5684, 0.1135, 0.0494], ["S", 0.2356, 0.7797, 0.9948], ["S", 0.2357, 0.7809, 0.1038], ["W", 0.7358, 0.4471, 0.0494], ["S", 0.4023, 0.1135, 0.9946], ["S", 0.4008, 0.1125, 0.1035], ["W", 0.9018, 0.7801, 0.0497], ["S", 0.5691, 0.4472, 0.995], ["S", 0.5687, 0.4461, 0.104], ["W", 0.9027, 0.2803, 0.0493], ["S", 0.5692, 0.947, 0.9951], ["S", 0.5681, 0.9474, 0.1042], ["O", 0.0784, 0.7571, 0.7752], ["Si", 0.7482, 0.0629, 0.7688], ["O", 0.9877, 0.8931, 0.7241], ["O", 0.1413, 0.5052, 0.5592], ["Mg", 0.4311, 0.8645, 0.3813], ["O", 0.0795, 0.2494, 0.5166], ["Si", 0.9193, 0.1719, 0.6481], ["Si", 0.8412, 0.1474, 0.3116], ["O", 0.0979, 0.1518, 0.2328], ["O", 0.1875, 0.6224, 0.8225], ["O", 0.5811, 0.7976, 0.4794], ["O", 0.6083, 0.3022, 0.5143], ["O", 0.5343, 0.8593, 0.6551], ["O", 0.9992, 0.2792, 0.3159], ["Si", 0.0595, 0.9777, 0.3373], ["Si", 0.3393, 0.9869, 0.3082], ["Mg", 0.5266, 0.6565, 0.4319], ["O", 0.9563, 0.4822, 0.7735], ["Si", 0.5939, 0.7502, 0.6604], ["O", 0.7452, 0.8276, 0.686], ["O", 0.1919, 0.3973, 0.3779], ["O", 0.7848, 0.2223, 0.7578], ["O", 0.396, 0.4361, 0.5963], ["O", 0.9774, 0.8749, 0.3805], ["Si", 0.8056, 0.3752, 0.7506], ["Si", 0.5221, 0.177, 0.6359], ["Si", 0.417, 0.5638, 0.7438], ["O", 0.8868, 0.9208, 0.2018], ["O", 0.258, 0.3501, 0.2938], ["O", 0.6502, 0.3443, 0.3736], ["Si", 0.1437, 0.292, 0.3357], ["O", 0.9706, 0.0612, 0.6618], ["Si", 0.3482, 0.9074, 0.5719], ["O", 0.2465, 0.9344, 0.5364], ["O", 0.7975, 0.3973, 0.4497], ["O", 0.4747, 0.8935, 0.5485], ["O", 0.7737, 0.5544, 0.6164], ["O", 0.2773, 0.8579, 0.4135], ["O", 0.4528, 0.2722, 0.6464], ["O", 0.5689, 0.2197, 0.1989], ["Si", 0.201, 0.7325, 0.4484], ["Si", 0.8477, 0.6899, 0.853], ["O", 0.7293, 0.0252, 0.8231], ["O", 0.4435, 0.7862, 0.8631], ["O", 0.6089, 0.6941, 0.6103], ["O", 0.3689, 0.3168, 0.5061], ["Si", 0.7733, 0.3516, 0.5041], ["Si", 0.3226, 0.2856, 0.6236], ["O", 0.9806, 0.7594, 0.56], ["Si", 0.894, 0.9487, 0.4839], ["O", 0.9078, 0.8205, 0.8155], ["Si", 0.473, 0.2191, 0.2414], ["O", 0.0551, 0.9745, 0.5006], ["O", 0.8254, 0.2423, 0.5165], ["O", 0.3315, 0.5083, 0.4543], ["O", 0.5057, 0.4932, 0.7654], ["O", 0.4279, 0.68, 0.7805], ["O", 0.6742, 0.3822, 0.774], ["Si", 0.4554, 0.7714, 0.512], ["O", 0.604, 0.5381, 0.5358], ["O", 0.464, 0.0896, 0.3438], ["O", 0.2456, 0.317, 0.666], ["O", 0.8606, 0.4962, 0.5338], ["O", 0.8741, 0.0243, 0.4383], ["O", 0.8718, 0.0375, 0.7484], ["O", 0.1232, 0.1407, 0.3517], ["O", 0.8441, 0.7414, 0.9046], ["O", 0.6885, 0.577, 0.8348], ["O", 0.3746, 0.0547, 0.2568], ["O", 0.5904, 0.4592, 0.4482], ["Si", 0.0874, 0.847, 0.5167], ["Si", 0.5335, 0.3965, 0.5018], ["O", 0.2139, 0.5503, 0.651], ["O", 0.709, 0.7902, 0.3936], ["O", 0.6076, 0.9633, 0.7388], ["Si", 0.8401, 0.7645, 0.4088], ["O", 0.8405, 0.7871, 0.4655], ["Si", 0.3546, 0.74, 0.8151], ["Si", 0.8047, 0.4384, 0.6422], ["Si", 0.7118, 0.4491, 0.4172], ["O", 0.8495, 0.0099, 0.5279], ["Si", 0.895, 0.5993, 0.5762], ["O", 0.9632, 0.9401, 0.291], ["O", 0.4881, 0.6239, 0.6939], ["Mg", 0.2389, 0.4486, 0.5148], ["O", 0.0732, 0.7405, 0.4763], ["O", 0.3757, 0.284, 0.2263], ["O", 0.7592, 0.1041, 0.6656], ["O", 0.7292, 0.2008, 0.3163], ["Si", 0.1584, 0.5895, 0.6042], ["O", 0.2489, 0.4633, 0.7338], ["Si", 0.8921, 0.9564, 0.7044], ["O", 0.1789, 0.8921, 0.8586], ["O", 0.1398, 0.5764, 0.4242], ["O", 0.8076, 0.6078, 0.3975], ["O", 0.938, 0.6079, 0.8481], ["Si", 0.9394, 0.7805, 0.7648], ["Si", 0.6588, 0.5209, 0.7813], ["Si", 0.2378, 0.9204, 0.8092], ["O", 0.8258, 0.0355, 0.3505], ["O", 0.9272, 0.2037, 0.5939], ["Si", 0.042, 0.6125, 0.8078], ["O", 0.2416, 0.4257, 0.2099], ["Si", 0.514, 0.5763, 0.5721], ["O", 0.4332, 0.0541, 0.5995], ["O", 0.3043, 0.7303, 0.4892], ["Si", 0.1813, 0.4126, 0.682], ["Si", 0.9445, 0.0219, 0.2468], ["Si", 0.2609, 0.5369, 0.4095], ["O", 0.6153, 0.9787, 0.4039], ["O", 0.5237, 0.0941, 0.6824], ["O", 0.8182, 0.4274, 0.6965], ["O", 0.834, 0.0745, 0.2615], ["O", 0.5697, 0.3018, 0.2865], ["O", 0.4211, 0.6301, 0.5439], ["O", 0.1862, 0.9495, 0.3239], ["O", 0.0104, 0.3146, 0.6788], ["O", 0.263, 0.0495, 0.7761], ["Si", 0.7474, 0.9625, 0.3988], ["Si", 0.924, 0.1822, 0.5379], ["Mg", 0.1998, 0.1623, 0.5286], ["O", 0.2207, 0.1572, 0.593], ["O", 0.7942, 0.639, 0.7504], ["O", 0.2402, 0.7621, 0.6004], ["Si", 0.6084, 0.2366, 0.331], ["O", 0.9765, 0.5398, 0.6161], ["O", 0.3588, 0.8477, 0.3121], ["Si", 0.6019, 0.0035, 0.6852], ["O", 0.3553, 0.8779, 0.7943], ["O", 0.6896, 0.2872, 0.6213], ["O", 0.3956, 0.6688, 0.3851], ["Si", 0.2418, 0.3016, 0.2401], ["H", 0.2887, 0.7564, 0.3011], ["H", 0.2282, 0.4128, 0.1769], ["H", 0.6333, 0.3068, 0.184], ["H", 0.7882, 0.8532, 0.1998], ["H", 0.4826, 0.7308, 0.8745], ["H", 0.2247, 0.1064, 0.7867], ["H", 0.6396, 0.9902, 0.8382], ["H", 0.9353, 0.8115, 0.9162]]}, "definitions": "The barrier for holes is the channel's valence edge less the insulator's, and that for electrons is the insulator's conduction edge less the channel's. By our own rule, the glass's valence edge passes over one filled level for every 20 anions, which in oxides usually puts it 0.2 to 0.7 eV under the highest, and with nitrogen can put it further. Its conduction edge passes over up to as many empty levels that are spread over fewer than ten atoms.", "run_times": ["r²SCAN and HSE06 on the channel in our DFT code, 2 runs (3 to 12 atoms): 22 to 28 s each on 16 vCPUs (AMD EPYC, Intel Xeon).", "melt, quench and vibrations of the glass with PET-MAD, 6 runs (116 atoms): 1,085 to 1,237 s each on 4 vCPUs (Intel Xeon).", "r²SCAN relaxation of the glass in our DFT code, 6 runs (116 atoms): 180 to 485 s each on 16 vCPUs (AMD EPYC, Intel Xeon).", "levels of the glass in our DFT code, once with HSE06 and twice with dielectric-dependent PBE0, 6 runs (116 atoms): 208 to 313 s each on 16 vCPUs (AMD EPYC).", "melt and quench of the film with PET-MAD, 16 runs (140 atoms): 2,086 to 3,187 s each on 4 vCPUs (AMD EPYC).", "relaxation of the sheet on the film with PET-MAD and D3, 16 runs (176 atoms): 417 to 777 s each on 4 vCPUs (AMD EPYC).", "r²SCAN+rVV10 relaxation of the stack in our DFT code, 16 runs (176 atoms): 68 to 147 s each on 16 vCPUs (AMD EPYC, Intel Xeon)."]}